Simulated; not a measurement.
{"title": "A matched pair for the selective deposition of Ru: Ru(C₆H₆)(chd), with SiMe₂(NMe₂)₂ as the inhibitor, on Cu(111) and on SiOCH", "precursor": "Ru(C₆H₆)(chd) [(benzene)(1,3-cyclohexadiene)ruthenium]", "inhibitor": "SiMe₂(NMe₂)₂ [bis(dimethylamino)dimethylsilane]", "co-reactant": "H₂ [hydrogen]", "series": ["Selective deposition: each precursor, after SiMe₂(NMe₂)₂ [bis(dimethylamino)dimethylsilane], on two surfaces. The first is bare Cu(111), and the second is methylated amorphous SiO₂ (a model of SiOCH), with 2.8 Si–CH₃ and 1.4 OH per nm²", "Selective deposition: Ru(C₆H₆)(chd) [(benzene)(1,3-cyclohexadiene)ruthenium], after each inhibitor, on two surfaces. The first is bare Cu(111), and the second is methylated amorphous SiO₂ (a model of SiOCH), with 2.8 Si–CH₃ and 1.4 OH per nm²"], "method": "Plane-wave PAW DFT, on periodic slabs. Learned potentials quenched any glass and proposed the poses and paths, and r²SCAN+rVV10 refined the lowest, so it gives the structures, bond lengths and charges. The other functionals' energies are single points on those structures, with hybrids only where the slab has a gap. A lower pose or path may exist, and only a few sorts of first reaction were searched. On a layer those were up to three sorts at what is left of the surface, and one attack on the inhibitor.", "known_errors": "Such calculations failed our test of whether they predict a measured selectivity. A kinetic rule, which we fixed beforehand, turned their energies into a call of growth on one surface, on the other, or with no selectivity. It was right for 22 of 50 published cases (44%), where always saying “no selectivity” is right for 25. Of the 25 selective cases it got 6 and had 3 backwards, and it called 9 of the other 25 selective. Where all the functionals agreed it was right for 19 of 38. On 24 further cases it got 11, as does that same guess. This tests the slabs, the energies and that rule together, and says nothing of any one energy's accuracy. The simpler comparisons of rates that are given here weren't tested themselves, and neither they nor the methods' agreement should be read as a forecast of whether or where a film grows. Each surface is one small, ideal patch, which is taken to stay as it is. A rate is that of the most reactive site that was found, however scarce, so a face with few such sites can seem as reactive as one with many. Steps, grain boundaries, dirt, later reactions, the precursor's decomposition in the gas and the growth of nuclei are left out, so a ratio of first steps' rates isn't a film's selectivity. This method's transition states missed our check against measurements: r²SCAN+rVV10 put 18 of 19, mostly of small molecules on silicon and metals, lower against the gas than experiments do, and was off by 0.38 eV on average (76% of their mean size, or 3.7 decades in a rate at 250 °C), and rev-vdW-DF2 by 0.30 eV (59%). A second check judged r²SCAN+rVV10's mean errors by pass marks that we fixed beforehand. Its measurements are mostly of small molecules, and its desorptions mostly of weakly bound ones, near 200 K. The 55 free-energy barriers to desorption from metals were 22% off, mostly too high, which passes, but is no better than guessing one value for all (rev-vdW-DF2 was 30% off, mostly too low, and misses). Without Au and Ag r²SCAN+rVV10's error is 32%, which would miss. The 31 on bare oxides and graphite were 18% off, which passes (rev-vdW-DF2 was 29% off, and misses). The 20 prefactors of desorption were 1.5 decades off, mostly too high, which only just passes, but is no better than guessing one value for all. The 16 free-energy barriers to a first reaction on metals were 26% off, mostly too low, which misses (rev-vdW-DF2 was 26% off, mostly too low, and misses). The 14 free-energy barriers to a layer's decomposition on metals were 51% off, mostly too high, which misses, and is no better than guessing one value for all (rev-vdW-DF2 was 50% off, and misses). The worst was four times too high, in a perfect layer that left its fragments no free site, and 3 more layers gave no value. The 10 chances that a precursor reacts at a collision were 4.2 decades off, too high in 8, which misses, and is no better than guessing one value for all (rev-vdW-DF2 was 4.0 decades off, too high in 8, and misses). About half of those references are our estimates from the dose that saturates a face, whereas the calculation is for its best site. The 12 chances that H₂ or CH₄ reacts at a collision with a metal were 1.6 decades off, too high in 12, which passes (rev-vdW-DF2 was 1.0 decades off, too high in 10, and passes). The 43 full layers' densities were 27% off, which misses. On metals the outcome was right for 42 of 43 molecules that react on heating, and 18 of 27 that leave whole, which misses. Another 5 of its slowest cases hadn't ended. No rate was checked for a precursor of Mo, Ru or Hf, on a native oxide, or for any precursor on a layer. The SiOCH slab may not be in its lowest form. ", "definitions": "Energies are electronic ones, in eV, with no zero-point term. A binding energy, a top and a reaction energy count from the surface and the molecule apart, and are negative where they lie lower. A reaction's top is its highest saddle, or what stands in for one, and its products may lie higher still. Its barrier is that top above the whole molecule's bound state, as it's given. No barrier was searched between that state and the gas or a path's start, so the desorption barrier is taken as the binding's size. A reaction's values are those of the site where its path was followed, and its product may lie lower at another. A table of the fastest reaction's rates takes each method's own fastest at each temperature. But on a layer each reaction's way in from the gas was followed too, and gives the top where it's the harder step. A layer's loss counts from the intact layer, with any co-reactant apart. It's that of one of the better-held molecules, so a weaker one may go sooner, and the last ones later. A method that has no value for it is given r²SCAN+rVV10's in the fates. Those and the uptakes are a freshly dosed layer's, before any co-reactant. A star marks what is bound to the surface, and ·H a molecule or ligand that has taken up a hydrogen.", "rates": {"about": "Rates are by transition-state theory, from each named method's energies on r²SCAN+rVV10's structures, with a value for each temperature. The spread is the range of the methods' logarithms. rev-vdW-DF2 and optB88-vdW are close kin, so their agreement shows little. Gases are ideal, with their translation, rigid rotation, symmetry number and spin. Calculated vibrations are r²SCAN+rVV10's harmonic ones, of the whole molecule and of the surface's light atoms that it engages. A small imaginary one counts as real, and any under 50 cm⁻¹ is raised to that. Estimated vibrations come from a rule of ours, which turns a gas's rigid motions into soft vibrations and is fitted to calculated ones, so their prefactors are only typical ones. On 919 calculated states, most of them outside that fit, it misses the free energy's thermal part by 12% on average (about 13-fold in a rate at 280 °C), and by far more with bulky ligands, so it's shifted to match a like calculated state where there is one. For a bulky precursor that is bonded or reacting on an insulator's layer, that shift instead comes from fits of ours to how tightly its structure is held, made on about 4,000 calculated states. With each face left out in turn, they miss those states' thermal part by 5% on average (about threefold in a rate at 250 °C). They're less sure in the most crowded states, and at a top that is no saddle. Every site is taken to cover 0.2 nm², to match the calculated one, to ignore its neighbours and to trap each molecule that strikes it while it's empty. Desorption follows from that by detailed balance. “At once” marks a constant over kT/h, about 10¹³ s⁻¹, where this theory fails and no spread is given. A reaction's rate is how fast an unreacted site is converted for good, if that were its only reaction. A product can fall back until its by-product leaves, or until a further step uses it up, which is assumed to take a second. Only the time that a site spends unreacted is counted, so a rate can exceed that step's. A layer's group that leaves as a molecule counts as lost only once it's in the gas. An H atom that splits off an arriving molecule on a metal is assumed not to return. The rate includes the wait for a molecule, so it can't exceed the collisions, and methods that all reach that limit may still differ on the barrier. Tunnelling, other conformers and a weakly bound molecule's free gliding are left out, so the spread isn't the whole error. These are single steps on an ideal face, and not rates of growth.", "celsius": [150, 250, 350], "pressures_Pa": {"precursor": 10, "inhibitor": 100, "co-reactant": 100}}, "surfaces": {"Cu(111)": {"is": "bare Cu(111)", "work_function_eV": {"r²SCAN+rVV10": 4.93}}, "SiOCH": {"is": "methylated amorphous SiO₂ (a model of SiOCH), with 2.8 Si–CH₃ and 1.4 OH per nm²", "note": "This is one patch of 1.5 nm² of one glass, whose sites differ from each other and from other patches'. It has strained small rings, and hollows about 5 Å deep. Its methyls are all on top, where a real low-k film also has them inside, and often pores.", "slab's_band_edges_from_the_vacuum_eV": {"r²SCAN+rVV10": {"highest_filled": -7.73, "lowest_empty": -1.43}, "HSE06-D3(BJ)": {"highest_filled": -8.57, "lowest_empty": -1.24}}}}, "precursor_on_the_clean_surfaces": {"Cu(111)": {"cell": "0.88 nm², 64 atoms before the gas, 4×4 k-points and 510 eV", "whole_molecule": {"shortest_distances_Å": {"its C to the face's Cu": 2.81}, "bader_charge_of_the_bound_molecule_e": 0.05, "binding_energy_eV": {"r²SCAN+rVV10": -0.95, "rev-vdW-DF2": -0.67, "optB88-vdW": -0.81, "spread": "0.28 eV (29%)"}, "vibrations": "calculated", "desorption": {"log10_prefactor_per_second_at_250_C": 17.0, "log10_rate_constant_per_second": {"r²SCAN+rVV10": [6.9, 8.8, 10.1], "rev-vdW-DF2": [10.2, 11.5, 12.4], "optB88-vdW": [8.6, 10.2, 11.3], "spread": [3.3, 2.7, 2.3]}}}, "fastest_reaction_by_r²SCAN+rVV10_at_250_C": {"equation": "Ru(C₆H₆)(chd) → C₁₂H₁₃Ru* + H*, by C–H scission", "doubts": ["Some of these results are doubtful; see the notes after them."], "sort": "scission of one of its C–H bonds", "lengths_at_its_top_Å": {"C–H, parting": 1.78}, "bader_charge_of_the_gas's_atoms_at_its_end_e": -0.6, "barrier_eV": {"r²SCAN+rVV10": 0.93, "rev-vdW-DF2": 0.98, "optB88-vdW": 1.04, "spread": "0.11 eV (12%)"}, "top_eV": {"r²SCAN+rVV10": -0.02, "rev-vdW-DF2": 0.31, "optB88-vdW": 0.23, "spread": "0.33 eV"}, "reaction_energy_eV": {"r²SCAN+rVV10": -1.02, "rev-vdW-DF2": -0.47, "optB88-vdW": -0.52, "spread": "0.55 eV (54%)"}, "vibrations": "calculated", "log10_prefactor_per_second_at_250_C": 12.6, "notes_on_the_results": {"doubts": ["By r²SCAN+rVV10 at 250 °C its H could return within a second, so its rate holds only if that H is carried off.", "Its reaction energy is that of a lower form of the product, to which no way was calculated."]}}, "log10_rate_of_the_fastest_reaction_per_site_per_second": {"r²SCAN+rVV10": [1.2, 0.8, 0.6], "rev-vdW-DF2": [-2.7, -2.3, -2.0], "optB88-vdW": [-1.8, -1.6, -1.4], "spread": [3.9, 3.1, 2.6]}, "other_reactions": [{"equation": "Ru(C₆H₆)(chd) → Ru(chd)* + C₆H₆*", "no_result": "DFT followed it, but its top, its product or its rate was unsound, so its values are left out. As calculated it wasn't clearly faster than those that are given, though it might be."}]}}, "inhibitor_on_the_clean_surfaces": {"Cu(111)": {"cell": "0.88 nm², 64 atoms before the gas, 4×4 k-points and 510 eV", "whole_molecule": {"shortest_distances_Å": {"its N to the face's Cu": 2.35}, "its_most_stretched_bond": "Si–N, by 3%", "bader_charge_of_the_bound_molecule_e": 0.01, "binding_energy_eV": {"r²SCAN+rVV10": -1.16, "rev-vdW-DF2": -0.77, "optB88-vdW": -0.94, "spread": "0.39 eV (34%)"}, "vibrations": "calculated", "desorption": {"log10_prefactor_per_second_at_250_C": 19.7, "log10_rate_constant_per_second": {"r²SCAN+rVV10": [6.9, 9.4, 11.0], "rev-vdW-DF2": [11.5, "at once", "at once"], "optB88-vdW": [9.5, 11.5, 12.8], "spread": [4.6, null, null]}}}, "fastest_reaction_by_r²SCAN+rVV10_at_250_C": {"equation": "SiMe₂(NMe₂)₂ → C₆H₁₇N₂Si* + H*, by C–H scission", "doubts": ["Some of these results are doubtful; see the notes after them."], "sort": "scission of one of its C–H bonds", "lengths_at_its_top_Å": {"C–H, parting": 1.96}, "bader_charge_of_the_gas's_atoms_at_its_end_e": -0.38, "barrier_eV": {"r²SCAN+rVV10": 1.09, "rev-vdW-DF2": 0.92, "optB88-vdW": 0.98, "spread": "0.17 eV (16%)"}, "top_eV": {"r²SCAN+rVV10": -0.06, "rev-vdW-DF2": 0.15, "optB88-vdW": 0.04, "spread": "0.21 eV"}, "reaction_energy_eV": {"r²SCAN+rVV10": -0.47, "rev-vdW-DF2": -0.07, "optB88-vdW": -0.18, "spread": "0.40 eV (85%)"}, "vibrations": "calculated", "log10_prefactor_per_second_at_250_C": 14.9, "notes_on_the_results": {"doubts": ["By r²SCAN+rVV10 at 250 °C its H could return within a second, so its rate holds only if that H is carried off.", "Its reaction energy is that of a lower form of the product, to which no way was calculated."]}}, "log10_rate_of_the_fastest_reaction_per_site_per_second": {"r²SCAN+rVV10": [1.8, 1.5, 1.3], "rev-vdW-DF2": [-0.7, -0.6, -0.5], "optB88-vdW": [0.6, 0.5, 0.4], "spread": [2.5, 2.1, 1.8]}, "other_reactions": [{"equation": "SiMe₂(NMe₂)₂ → SiMe₂(NMe₂)* + NMe₂*", "doubts": ["Some of these results are doubtful; see the notes after them."], "r²SCAN+rVV10": {"reaction_energy_eV": -0.65}, "notes_on_the_results": {"doubts": ["At 250 °C its product mostly falls back.", "Another proposed path, which might be lower, came to nothing in DFT.", "On its path the molecule comes near its periodic image, so the values include that contact.", "Its reaction energy is that of a lower form of the product, to which no way was calculated."]}}]}, "SiOCH": {"cell": "1.45 nm², 109 atoms before the gas, 1×1 k-points and 540 eV", "whole_molecule": {"shortest_distances_Å": {"its N to the face's H": 1.6}, "bader_charge_of_the_bound_molecule_e": 0.1, "binding_energy_eV": {"r²SCAN+rVV10": -0.92, "rev-vdW-DF2": -0.86, "optB88-vdW": -1.1, "HSE06-D3(BJ)": -0.95, "ωB97M-V": -0.9, "spread": "0.24 eV (26%)"}, "vibrations": "calculated", "desorption": {"log10_prefactor_per_second_at_250_C": 18.3, "log10_rate_constant_per_second": {"r²SCAN+rVV10": [8.5, 10.4, 11.6], "rev-vdW-DF2": [9.1, 10.8, 12.0], "optB88-vdW": [6.3, 8.6, 10.1], "HSE06-D3(BJ)": [8.0, 10.0, 11.3], "ωB97M-V": [8.6, 10.5, 11.7], "spread": [2.8, 2.2, 1.9]}}}, "fastest_reaction_by_r²SCAN+rVV10_at_250_C": {"equation": "O–H* + SiMe₂(NMe₂)₂ → O–SiMe₂(NMe₂)* + HNMe₂", "sort": "exchange of its NMe₂ with the face's O–H", "lengths_at_its_top_Å": {"O–H, parting": 1.72, "H–N, forming": 1.04, "Si–O, forming": 2.26}, "barrier_eV": {"r²SCAN+rVV10": 0.56, "rev-vdW-DF2": 0.56, "optB88-vdW": 0.52, "HSE06-D3(BJ)": 0.6, "ωB97M-V": 0.48, "spread": "0.12 eV (21%)"}, "top_eV": {"r²SCAN+rVV10": -0.36, "rev-vdW-DF2": -0.31, "optB88-vdW": -0.58, "HSE06-D3(BJ)": -0.35, "ωB97M-V": -0.42, "spread": "0.27 eV (75%)"}, "reaction_energy_with_the_by_product_in_the_gas_eV": {"r²SCAN+rVV10": -1.1, "rev-vdW-DF2": -1.01, "optB88-vdW": -1.2, "HSE06-D3(BJ)": -1.18, "ωB97M-V": -1.14, "spread": "0.19 eV (17%)"}, "desorption_barrier_of_the_by_product_eV": {"r²SCAN+rVV10": 0.42, "rev-vdW-DF2": 0.39, "optB88-vdW": 0.57, "HSE06-D3(BJ)": 0.47, "ωB97M-V": 0.46, "spread": "0.18 eV (43%)"}, "vibrations": "calculated", "log10_prefactor_per_second_at_250_C": 11.1}, "log10_rate_of_the_fastest_reaction_per_site_per_second": {"r²SCAN+rVV10": [0.3, -0.2, -0.5], "rev-vdW-DF2": [-0.3, -0.6, -0.9], "optB88-vdW": [2.9, 2.0, 1.3], "HSE06-D3(BJ)": [0.3, -0.2, -0.5], "ωB97M-V": [1.1, 0.5, 0.1], "spread": [3.2, 2.6, 2.2]}}}, "inhibitor_layers": {"Cu(111)": {"form": "a layer of SiC₆H₁₇N₂ from SiMe₂(NMe₂)₂, held by C–Cu bonds (SiMe₂(NMe₂)₂ → SiC₆H₁₇N₂* + ½ H₂)", "molecules_in_the_cell": 3, "molecules_per_nm2": 2.0, "height_Å": 6.1, "bonds_to_the_face": {"C–Cu": {"for_each_molecule": 1.7, "mean_Å": 2.16}, "N–Cu": {"for_each_molecule": 0.7, "mean_Å": 2.19}}, "share_of_the_face_hidden_from_above": 0.95, "widest_opening_from_above_Å": 1.1, "widest_opening_with_one_missing_Å": 5.5, "energy_of_adding_the_first_eV": {"r²SCAN+rVV10": -0.42, "rev-vdW-DF2": 0.03, "optB88-vdW": -0.05, "spread": "0.45 eV (107%)"}, "notes_on_the_results": {"doubts": ["By r²SCAN+rVV10 this form wouldn't be taken up in 100 s at 100 Pa and then stay for a second, between 100 and 300 °C, so the layer may not form.", "At 200 °C, with the inhibitor at 100 Pa and what it gives off at 0.1 Pa, this layer's free energy is about 1.4 eV a cell above that of the clean face, by r²SCAN+rVV10 and a lone molecule's thermal terms. So it would fill only with more of the inhibitor, or less of that gas."]}}, "SiOCH": {"form": "a layer of SiC₄H₁₂N from SiMe₂(NMe₂)₂, held by Si–O bonds, in place of some of the face's H (SiMe₂(NMe₂)₂ + H* → SiC₄H₁₂N* + C₂H₇N)", "doubts": ["Some of these results are doubtful; see the notes after them."], "molecules_in_the_cell": 1, "molecules_per_nm2": 0.7, "height_Å": 3.2, "bonds_to_the_face": {"Si–O": {"for_each_molecule": 1.0, "mean_Å": 1.64}}, "share_of_the_face_hidden_from_above": 0.26, "widest_opening_from_above_Å": 9.1, "face's_protons_left_in_the_cell": {"O–H": 1}, "energy_of_adding_the_first_eV": {"r²SCAN+rVV10": -1.12, "rev-vdW-DF2": -1.04, "optB88-vdW": -1.25, "HSE06-D3(BJ)": -1.21, "ωB97M-V": -1.17, "spread": "0.21 eV (19%)"}, "loss_by_H₂": {"equation": "C₄H₁₂NSi* + H₂ → C₄H₁₃NSi + H*", "top_eV": {"r²SCAN+rVV10": 2.5, "rev-vdW-DF2": 2.39, "optB88-vdW": 2.48, "HSE06-D3(BJ)": 2.52, "ωB97M-V": 2.64, "spread": "0.25 eV (10%)"}, "reaction_energy_with_the_by_product_in_the_gas_eV": {"r²SCAN+rVV10": 1.63, "rev-vdW-DF2": 1.53, "optB88-vdW": 1.8, "HSE06-D3(BJ)": 1.63, "ωB97M-V": 1.66, "spread": "0.27 eV (17%)"}, "vibrations": "calculated", "log10_rate_per_molecule_per_second": {"r²SCAN+rVV10": [-27.3, -21.5, -17.5], "rev-vdW-DF2": [-25.9, -20.4, -16.6], "optB88-vdW": [-27.0, -21.2, -17.3], "HSE06-D3(BJ)": [-27.5, -21.6, -17.6], "ωB97M-V": [-28.9, -22.8, -18.6], "spread": [3.0, 2.4, 2.0]}}, "notes_on_the_results": {"doubts": ["The layer that we call full hides 26% of the face, not counting the face's own groups, and has an opening 9.1 Å wide. One more molecule can be added, and only our criterion on its energy stops the layer there."]}}}, "precursor_on_a_full_layer": {"Cu(111)": "It wasn't calculated, since this layer isn't shown to stay at any of these temperatures, by any of the methods.", "SiOCH": {"cell": "1.45 nm², with 126 atoms in the slab and its layer, 1×1 k-points and a cutoff of 540 eV", "not_searched": ["The clean face's reaction Ru(C₆H₆)(chd) → Ru(C₆H₆)* + chd, with further changes of bonds wasn't searched here.", "The clean face's reaction O–H* + Ru(C₆H₆)(chd) → O–Ru(chd)(C₆H₆·H)* wasn't searched here."], "whole_molecule": {"shortest_distances_Å": {"its H to the face's Si": 2.93}, "height_of_its_Ru_above_the_undisturbed_layer's_highest_heavy_atom_Å": 0.1, "bader_charge_of_the_bound_molecule_e": 0.01, "binding_energy_eV": {"r²SCAN+rVV10": -0.67, "rev-vdW-DF2": -0.61, "optB88-vdW": -0.89, "HSE06-D3(BJ)": -0.77, "ωB97M-V": -0.77, "spread": "0.28 eV (42%)"}, "vibrations": "estimated", "desorption": {"log10_prefactor_per_second_at_250_C": 17.9, "log10_rate_constant_per_second": {"r²SCAN+rVV10": [11.3, 12.6, "at once"], "rev-vdW-DF2": [12.0, "at once", "at once"], "optB88-vdW": [8.6, 10.4, 11.6], "HSE06-D3(BJ)": [10.1, 11.6, 12.6], "ωB97M-V": [10.1, 11.6, 12.6], "spread": [3.4, null, null]}}}, "fastest_reaction_by_r²SCAN+rVV10_at_250_C": {"equation": "O–H* + Ru(C₆H₆)(chd) → O–Ru(C₆H₆)(chd·H)*", "sort": "addition of the face's O–H to its chd ligand and its Ru", "lengths_at_its_top_Å": {"O–H, parting": 1.36, "H–C, forming": 1.49, "Ru–O, forming": 2.24}, "barrier_eV": {"r²SCAN+rVV10": 2.17, "rev-vdW-DF2": 2.17, "optB88-vdW": 2.02, "HSE06-D3(BJ)": 2.27, "ωB97M-V": 2.4, "spread": "0.38 eV (18%)"}, "top_eV": {"r²SCAN+rVV10": 1.5, "rev-vdW-DF2": 1.56, "optB88-vdW": 1.13, "HSE06-D3(BJ)": 1.5, "ωB97M-V": 1.63, "spread": "0.50 eV (33%)"}, "reaction_energy_eV": {"r²SCAN+rVV10": -0.18, "rev-vdW-DF2": -0.04, "optB88-vdW": -0.48, "HSE06-D3(BJ)": -0.12, "ωB97M-V": -0.3, "spread": "0.44 eV (244%)"}, "vibrations": "estimated", "log10_prefactor_per_second_at_250_C": 13.0}, "log10_rate_of_the_fastest_reaction_per_site_per_second": {"r²SCAN+rVV10": [-18.6, -15.3, -14.5], "rev-vdW-DF2": [-19.3, -16.1, -14.9], "optB88-vdW": [-14.1, -11.9, -12.0], "HSE06-D3(BJ)": [-18.5, -15.4, -14.9], "ωB97M-V": [-20.1, -16.5, -13.8], "spread": [6.0, 4.6, 2.9]}}}, "precursor_on_a_layer_with_one_molecule_missing": {"Cu(111)": "It wasn't calculated, since this layer isn't shown to stay at any of these temperatures, by any of the methods.", "SiOCH": "The cell holds one molecule, so this is the clean surface."}, "comparison": {"about": "These are calculated steps on ideal slabs, and no forecast of whether or where a film grows, even where the methods agree. A rule that we built on such steps called 22 of 50 published cases of selective deposition rightly (44%), where always saying “no selectivity” gets 25. What follows comes from the same states as the rates above. The precursor's uptake is how often an empty site gains it for at least a second. Where the bound molecule stays that long, every collision is assumed to count, less any that a calculated saddle before that state turns back. Otherwise it's the collisions times the chance of its likeliest reaction that leaves its central atom there. It has a range where a product can fall back or carry that atom off, or where the whole molecule, if it ignored its neighbours, would fill most sites but leaves within a second, as the further step that uses that state up takes a second or no time. Where r²SCAN+rVV10 has a by-product leave within that second, its calculated exit is the further step, and gives no range. By our own criterion the inhibitor stays where a lone molecule takes the layer's form within 100 s at 100 Pa, and then can't return to the gas within a second. A form that loses an H to a metal, or an acidic one to a bare metallic nitride's N or a metal's adsorbed O (whose hop to the metal is assumed), stays instead unless it's over 0.2 eV uphill in free energy, with that H adsorbed or gone as H₂ at 0.1 Pa, and always where we lack the H's energy. The layer is then taken to be complete, unless heat removes one of its molecules, or takes one over the top of a scission on a metal (other than a β hydrogen's), within a second, which may only thin it, and the precursor then has no rate. Nor has it where a form that wouldn't last crosses such a top, or loses one of two fragments other than H, sooner than it returns to the gas. Otherwise, where no form stays the surface is taken to be clean, though a few molecules may still break there, and where only another form does, whose layer wasn't calculated, the precursor has no rate. A layer is full by our own cut-off on what a further molecule gains, and a missing molecule's site is as it was before the inhibitor came. Further bonds, cross-links and reactions of a molecule's leftover ligands are left out, and only a few sorts of loss were searched. A form that has given off a by-product is assumed not to return, though on a hydroxylated oxide it might, by taking a neighbouring OH's proton.", "the_inhibitor's_fate": {"Cu(111)": {"r²SCAN+rVV10": ["has no known fate (its layer's energies and a lone molecule's disagree)", "doesn't stay", "doesn't stay"], "rev-vdW-DF2": ["doesn't stay", "doesn't stay", "doesn't stay"], "optB88-vdW": ["doesn't stay", "doesn't stay", "doesn't stay"]}, "SiOCH": {"note": "These leave out its decomposition, which has no calculated rate.", "r²SCAN+rVV10": ["stays", "stays", "stays"], "rev-vdW-DF2": ["stays", "stays", "stays"], "optB88-vdW": ["stays", "stays", "stays"], "HSE06-D3(BJ)": ["stays", "stays", "stays"], "ωB97M-V": ["stays", "stays", "stays"]}}, "log10_of_the_precursor's_uptake_on_Cu(111)_over_that_on_SiOCH": {"without the inhibitor": {"r²SCAN+rVV10": ["6.9 to 9.3", "5.9 to 10.4", "5.3 to 11.2"], "rev-vdW-DF2": ["4.1 to 7.5", "3.7 to 8.9", "3.4 to 9.9"], "optB88-vdW": ["1.2 to 4.0", "1.3 to 6.1", "1.5 to 7.6"], "spread": [5.7, 4.6, 3.8]}}, "at_250_C": {"the inhibitor": "By r²SCAN+rVV10, on Cu(111) the inhibitor doesn't stay, and on SiOCH it stays. On SiOCH one more molecule would still lower the free energy, by about 0.5 eV, so a real layer may be denser, and may block better. On SiOCH the layer that we call full hides only 26% of the face, not counting any groups of the face's own. On SiOCH each of its molecules keeps a reactive group on its Si, whose further reactions are left out. On SiOCH no rate is given for the layer's loss by heat.", "without the inhibitor": "By r²SCAN+rVV10, on Cu(111) the precursor is taken up by reacting (Ru(C₆H₆)(chd) → C₁₂H₁₃Ru* + H*, by C–H scission), at about 10^1 s⁻¹. On Cu(111) that holds only if the H that it loses doesn't return. On SiOCH the precursor is taken up by reacting (O–H* + Ru(C₆H₆)(chd) → O–Ru(C₆H₆)(chd·H)*), at about 10^-10 s⁻¹, or at about 10^-5 s⁻¹ if that product, which can fall back, is used up at once. On SiOCH that reaction may have an easier way than the one that is given, so the rate may be too low. Its calculated uptake is at least tenfold faster on Cu(111) by all 3 methods."}}}